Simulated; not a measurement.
{"formula": "Li2TlVSe4", "space_group": "I-42m", "property": "orbital make-up of the electronic states", "method": {"name": "r²SCAN+rVV10, with Löwdin's projections of the states", "program": "our DFT code", "known_error": "In our tests on 61 crystals, our DFT code and VASP agreed within 0.05 eV on a centre and 1 point on a share nine times in ten, but another choice of orbitals often changes a share by 10 to 60% of itself, and typically moves a centre by 0.1 eV, or by 0.3 for an early metal's d and 0.7 for a metal's p."}, "notes": ["Our DFT code projects the states on free atoms' orbitals, made orthogonal by Löwdin's method, and our own script averages over energy, so counts and shares are approximate.", "A shell's centre is the mean energy of the middle 80% of its filled states, over all its element's atoms, and its marks are the means around their 10% and 90% points. Its count includes its share of the bonds, so a formally empty shell has one too.", "Energies are from the valence-band top, and states are counted down to −17 eV. A shell may have gaps between its marks, so its centre is a mean and needn't be a level. Weight in a distant band can pull a mark far out, and the centre too.", "The shares of the highest filled and the lowest empty state are means over any states that are degenerate with them. Those within 0.3 eV can differ, since a flatter band nearby can outweigh that state.", "The rest of the states lies in shells that aren't named, such as most elements' outer s, or in no orbital, as between the atoms. Most metals' empty p shells aren't projected on, so their neighbours' counts and shares take in part of that weight.", "These states are calculated without spin–orbit coupling, which would split Se 4p and Tl 6p.", "The remaining notes are on the crystal's structure and ground state.", "Without spin–orbit coupling, a narrow gap in r²SCAN+rVV10 of a compound of Sb, Te, Hg or Tl can be too wide as well as too narrow."], "values": {"filled_shells": {"Tl 6s": {"electrons_per_atom": 1.9, "centre_eV": -4.31, "lower_mark_eV": -5.5, "upper_mark_eV": -0.9}, "Tl 6p": {"electrons_per_atom": 1.0, "centre_eV": null, "lower_mark_eV": null, "upper_mark_eV": -1.1}, "V 3d": {"electrons_per_atom": 3.7, "centre_eV": -2.38, "lower_mark_eV": -4.9, "upper_mark_eV": -1.4}, "Se 4p": {"electrons_per_atom": 4.7, "centre_eV": -2.17, "lower_mark_eV": -3.6, "upper_mark_eV": -0.7}}, "shares_within_0.3_eV_of_the_valence_band_top_percent": {"Se 4p": 80, "Tl 6s": 11, "V 3d": 6, "Tl 6p": 1, "the rest": 2}, "shares_within_0.3_eV_of_the_conduction_band_bottom_percent": {"V 3d": 74, "Se 4p": 17, "Tl 6p": 3, "the rest": 6}, "shares_of_the_highest_filled_state_percent": {"Se 4p": 82, "Tl 6s": 13, "V 3d": 4, "the rest": 1}, "shares_of_the_lowest_empty_state_percent": {"V 3d": 83, "Se 4p": 8, "the rest": 9}}, "structure": {"cell": {"a": 6.881, "c": 8.407}, "sites": [["Li", "4d", 0, 0.5, 0.25], ["Tl", "2a", 0, 0, 0], ["V", "2b", 0, 0, 0.5], ["Se", "8i", 0.1905, 0.1905, 0.3425]], "relaxed_in": "r²SCAN+rVV10", "starting_structure": "a calculated one from the Alexandria database"}, "ground_state": {"method": "r²SCAN+rVV10", "program": "our DFT code", "energy_above_hull_meV_per_atom": 62, "magnetic_order": "none"}, "notes_on_the_results": {"notes": ["Part of Tl 6p lies far down, among the s bands, which pull its lower mark down to −12.4 eV, and can pull its centre too, which comes out at −4.10 eV, so neither is given as a value."]}, "run_times": {"this_property": ["Our DFT code, r²SCAN+rVV10 single point with density of states (8 atoms, 6×6×6 k-mesh, 12×12×12 k-mesh for the density of states): 30 s on 16 vCPUs (Intel Xeon)."]}}